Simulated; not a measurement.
{"formula": "Zr2Br3Cl", "space_group": "Pmn2_1", "property": "refractive index and optical absorption", "method": {"name": "r²SCAN+rVV10 by independent particles, moved to HSE06's gap, without excitons, local fields, phonons or spin–orbit coupling", "program": "dft", "known_error": "In our tests on 54 crystals with direct gaps over 1.2 eV, it missed the refractive index measured below the gap by 3% on average, while Abbe numbers were about a quarter too high, and absorption near the edge was often only half the measured."}, "notes": ["Local fields would lower the index and the absorption most for light polarised perpendicular to its layers. In our tests on four layered semiconductors, that index less the one within the layers was 0.2 to 0.6 too high, so a large birefringence may be half the real one, and a small one many times too small or of the wrong sign.", "The onsets share the error of HSE06's gap. In our tests on 150 semiconductors to which it gave 1 to 4 eV, HSE06 missed the measured gap by 0.3 eV on average, and was up to about 1 eV too narrow in ionic ones.", "Coordinates of k are in the reciprocal axes of the conventional cell."], "caution": "Some of these results are doubtful; see the notes after them.", "values": {"refractive_index_at_long_wavelengths": 3.08, "electronic_permittivity": 9.47, "refractive_index_at_589_nm": 2.8, "refractive_index_at_589_nm_by_polarisation": {"along a": 3.11, "along b": 3.29, "along c": 2.37}, "birefringence_at_long_wavelengths": 1.713, "birefringence_at_589_nm": 0.918, "abbe_number": null, "onset_of_direct_absorption_at_1_per_μm_eV": 1.21, "onset_above_band_gap_eV": 0.18, "onset_of_direct_absorption_at_10_per_μm_eV": 1.4, "direct_absorption_at_589_nm_per_μm": 17, "efficiency_of_an_ideal_solar_cell_0.5_μm_thick_by_direct_absorption_percent": 28.0}, "structure": {"cell": {"a": 3.441, "b": 6.351, "c": 13.803}, "sites": [["Zr", "2a", 0, 0.0097, 0], ["Zr", "2a", 0, 0.5941, 0.4936], ["Br", "2a", 0, 0.2178, 0.382], ["Br", "2a", 0, 0.2872, 0.8484], ["Br", "2a", 0, 0.8733, 0.6454], ["Cl", "2a", 0, 0.6316, 0.0985]], "relaxed_in": "r²SCAN+rVV10", "starting_structure": "a calculated one, made by putting other elements into a structure from the Materials Project or the Crystallography Open Database and relaxing it with the learned potential PET-OMat"}, "ground_state": {"method": "r²SCAN+rVV10", "program": "dft", "energy_above_hull_meV_per_atom": 23, "magnetic_order": "none"}, "notes_on_the_results": {"notes": ["Every transition is moved up by 0.41 eV, which makes the least direct gap 1.03 eV, as in HSE06. That is also its band gap.", "The transition across r²SCAN+rVV10's least direct gap, at a point near k = (0.18, 0, 0), is weak: its Kane energy 2|p|²/m is 0.04 eV, as a mean over polarisations (0.00 along a, 0.13 along b and 0.00 along c). The first transition at that point whose mean Kane energy is 1 eV or more lies 0.55 eV higher.", "Some polarisation reaches 1 per μm at 1.07 eV, and at 1.31 eV all of them do, a spread of 0.24 eV. By axis, it is first reached at 1.22 eV along a, 1.07 eV along b and 1.31 eV along c.", "Up to 8 eV, the mean ε₂, smoothed by 0.1 eV, has peaks of 16 at 1.6 eV, 7.5 at 2.3 eV and 7.5 at 3.4 eV.", "Light of 589 nm lies above the direct gap, so the index there is the real part of a complex one, which we haven't tested and which can change fast with the wavelength. The mean index rises by 0.1298 from 656 to 486 nm, for an Abbe number of 14.0, which doesn't count, since the crystal absorbs at or near those wavelengths.", "Sunlight (AM1.5G) offers 46.6 mA/cm² above the band gap of 1.03 eV, of which a film 500 nm thick on a mirror, with no reflection at its front, absorbs 41.3. With only the radiative loss of a perfect absorber with that gap, a film's efficiency would be 28.0%.", "The remaining notes are on the crystal's structure and ground state.", "At its size, the gap in r²SCAN+rVV10 is typically 20 to 40% too narrow, by our tests, and can be under half the real one."]}, "run_times": {"this_property": ["HSE06 single point with band energies (12 atoms, 64 k-points, bands at 4 k-points): 48 s on 16 vCPUs (Intel Xeon).", "r²SCAN+rVV10 single point with independent-particle optics (12 atoms, 112 k-points, 56-point k-mesh for the optics, 128 bands, k·p interpolation between the k-points): 99 s on 4 vCPUs (Intel Xeon).", "r²SCAN+rVV10 single point with independent-particle optics (12 atoms, 112 k-points, 1 k-point for the optics, 39 empty bands): 56 s on 4 vCPUs (Intel Xeon).", "Together these used 23 vCPU-minutes."]}}